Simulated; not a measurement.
{"formula": "LaPdSbO6", "space_group": "P312", "property": "point defect", "of": {"defect": "Pd on Sb's site"}, "method": {"name": "HSE06 supercell at one k-point, with the atoms held where r²SCAN left them after a search in PBEsol, and corrected for its size", "program": "VASP 6.6.1, with our DFT code for the band gap and the permittivities, and pydefect 0.10.1 for the correction"}, "notes": ["Charges from +3 to −3 were calculated, in a supercell of 72 atoms whose images lie 10.5 Å apart. There, at one mean-value k-point, away from Γ, VASP relaxed 24 defect structures with PBEsol, and then, with r²SCAN, the best at each charge that the defect held. A relaxation stops, often at its first step in the second functional, once it is predicted to gain under 4 meV more in the first or 8 meV in the second, and that gain is counted. One that runs out of steps may have up to 50 meV left. The size correction (after Kumagai and Oba) uses a static permittivity of 12.9 to 15.3 by axis.", "Where Pd has a partly filled d or f shell, its levels are less sure, since its structures and spins come from semilocal functionals, and a hybrid too can misplace such a shell.", "Each charge's spin was chosen at a k-point that splits degenerate levels, and in PBEsol unless another came close there, so a higher one may be the true one. Only the nearest neighbours are listed, so longer bonds may be left out.", "In such a compound of Pd, HSE06's gap may be too wide as well as too narrow, and the levels' depths err with it.", "The remaining notes are on the crystal's structure and ground state.", "In our tests on compounds of Rh, Ir, Pd, Pt or Au with oxygen or a halogen, the gap in r²SCAN was typically 30 to 50% narrower than HSE06's, which may itself be too wide."], "values": {"host_band_gap_eV": 3.55, "stable_charges": [1, 0, -1], "transition_levels": [{"charges": "+1/0", "above_valence_band_eV": 0.36, "below_conduction_band_eV": 3.19}, {"charges": "0/-1", "above_valence_band_eV": 0.91, "below_conduction_band_eV": 2.64}]}, "structure": {"cell": {"a": 5.232, "c": 5.237}, "sites": [["La", "1a", 0, 0, 0], ["Pd", "1d", "1/3", "2/3", 0.5], ["Sb", "1f", "2/3", "1/3", 0.5], ["O", "6l", 0.3673, 0.0014, 0.7107]], "relaxed_in": "r²SCAN", "starting_structure": "a calculated one, made by putting other elements into a structure from the Materials Project or the Crystallography Open Database and relaxing it with the learned potential PET-OMat"}, "ground_state": {"method": "r²SCAN", "program": "our DFT code", "energy_above_hull_meV_per_atom": 0, "magnetic_order": "none"}, "notes_on_the_results": {"notes": ["VASP then ran HSE06 on four of the defect's structures and on the perfect cell, with the atoms held. Those are the states that were stable in r²SCAN or might become so, with any other spin that lay lowest in PBEsol but that neither of the two could hold, and the hybrid hasn't tested any other charge. The valence-band top is the perfect cell's highest level, moved by r²SCAN's step from its k-point to the true top, and the gap of 3.6 eV is HSE06's by our DFT code. These values leave out spin–orbit coupling, which narrows the ground state's gap by 0.05 eV.", "As the Fermi level rises through the gap, the defect's charge goes from +1 to 0, then −1. (+1/0) lies 0.36 eV above the valence-band top and 3.19 eV below the conduction-band bottom. (0/−1) lies 0.91 eV above the valence-band top and 2.64 eV below the conduction-band bottom.", "Counting from the valence-band top, the study from r²SCAN's energies, in the same gap, has (+1/0) at 0.99 eV; (0/−1) at 1.34 eV.", "At a charge of −1, it has 6 O at 2.00 Å, where Sb had 6 O at 1.99 Å. At a charge of 0, with one unpaired electron and 80% of the atoms' spin on two O and one Pd, it has 6 O at 1.95 to 2.00 Å, where Sb had 6 O at 1.99 Å. At a charge of +1, with two unpaired electrons and 77% of the atoms' spin on one Pd and six O, it has 6 O at 1.97 Å, where Sb had 6 O at 1.99 Å."], "on_the_method": {"known_error": "This sort of defect wasn't checked systematically, but donors' levels deeper than 0.1 eV were 0.3 eV from measured ones on average, and anion vacancies' 0.5 eV."}}, "run_times": {"this_property": ["Our DFT code, r²SCAN single point (9 atoms, 81 k-points): 6 s on 4 vCPUs (AMD EPYC).", "Our DFT code, HSE06 single point with band energies (9 atoms, 81 k-points, bands at 7 k-points): 1.8 min on 16 vCPUs (AMD EPYC).", "Our DFT code, r²SCAN single point with band energies (9 atoms, 6×6×6 k-mesh, bands at 4 k-points): 10 s on 4 vCPUs (AMD EPYC).", "Our DFT code, r²SCAN DFPT Γ-point phonons, permittivity and Born charges with their ground state (9 atoms, 5×5×5 k-mesh, further k-points of its own for the field's response): 99 s on 4 vCPUs (Intel Xeon Platinum 8259CL).", "pydefect, finite-size charge corrections, 34 runs: 2 to 3 s each on 4 vCPUs, summing to 71 s.", "Its runs, timed or not, include those on the perfect crystal, and the semilocal search for the defect's structures."]}}